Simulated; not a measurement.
{"formula": "YNiSi3", "space_group": "Cmmm", "property": "phonon-limited electrical resistivity", "method": {"name": "Harmonic phonons and their coupling to the electrons by linear response in r²SCAN, without spin–orbit coupling, and then the Boltzmann equation, whose result our own script scales to the converged plasma energy", "program": "dft", "known_error": "In our tests it gave 0.35 to 1.6 times the measured resistivities of 37 compounds, and typically 0.85 times."}, "notes": ["The mesh of phonons stands for a supercell 12 Å wide. The electrons' smearing of 0.4 eV, with which the phonons were calculated, can hide a weak charge-density wave. For the sums over the Fermi surface, the phonons and their coupling were interpolated onto a much denser mesh.", "The resistivity that is given without an axis is the inverse of the conductivity's mean over directions, the mean free path is a mean too, and the plasma energy a root mean square.", "In our tests on 20 superconductors, λ in r²SCAN was typically 1.5 times the value inferred from experiment."], "caution": "Some of these results are doubtful; see the notes after them.", "values": {"resistivity_300K_microohm_cm": 29, "resistivity_by_axis_300K_microohm_cm": {"a": 20, "b": 85, "c": 25}, "resistivity_rise_300K_percent_per_K": 0.37, "resistivity_77K_microohm_cm": 4.1, "resistivity_of_8nm_wire_along_best_of_three_axes_300K_microohm_cm": 32, "current_weighted_mean_free_path_300K_nm": 7.9, "drude_lifetime_300K_fs": 9.5, "electronic_thermal_conductivity_by_wiedemann_franz_300K_W_per_m_K": 25, "plasma_energy_eV": 4.2, "plasma_energy_by_axis_eV": {"a": 5.0, "b": 2.6, "c": 4.6}, "root_mean_square_fermi_speed_1e6_m_per_s": 0.69, "states_of_both_spins_at_fermi_level_per_eV_per_atom": 0.23, "electron_phonon_coupling_lambda": 0.49, "transport_electron_phonon_coupling": 0.51, "phonon_energy_below_which_half_of_the_transport_coupling_lies_meV": 18, "phonon_energy_below_which_half_of_the_resistivity_at_77K_lies_meV": 15}, "measured": ["Measured: electron–phonon coupling constant 0.43 (orthorhombic Cmmm, single crystal, by McMillan's formula, specific heat and Tc)."], "structure": {"cell": {"a": 3.925, "b": 20.932, "c": 3.955}, "sites": [["Y", "4i", 0, 0.1687, 0], ["Ni", "4j", 0, 0.3902, 0.5], ["Si", "4i", 0, 0.4438, 0], ["Si", "4j", 0, 0.0562, 0.5], ["Si", "4j", 0, 0.2824, 0.5]], "relaxed_in": "r²SCAN", "starting_structure": "a calculated one from the Materials Project"}, "ground_state": {"method": "r²SCAN", "program": "dft", "energy_above_hull_meV_per_atom": 0, "magnetic_order": "none"}, "notes_on_the_results": {"notes": ["In μΩ cm, the resistivity is 1207 times the transport coupling, λ_tr, over the square of the plasma energy in eV, times 0.94 for how fully 300 K excites the phonons, and times 0.90 for the rest: the current favours the states that scatter least, and the bands change within kT of the Fermi level. The rise with temperature and the value at 77 K are by Ziman's formula, which at 77 K lay 10 to 80% above the full Boltzmann equation in our tests.", "The wire is a square one along a, the best of three directions at right angles, whose walls scatter every electron diffusely. Wires in other directions may differ: in our two tests on cubic metals, they gave up to 7% more in NiAl, and about twice as much in ReO₃.", "The mean free path isn't scaled to the converged plasma energy, and its convergence with the mesh for the Fermi surface wasn't checked. With an eighth of the points on the mesh for the Fermi surface, the resistivity comes out 2% lower, and changes by up to 3% along single directions, and the wire's differs by 1%. The full mesh's density of states is within 3% of the converged one. The phonons' own mesh wasn't refined. The phonons were calculated directly at none of the wavevectors that would double the primitive cell, so an instability there could be missed."]}, "run_times": {"this_property": ["r²SCAN single point, 2 runs (10 atoms): 4 s (60 k-points) and 18 s (560 k-points) on 4 vCPUs (Intel Xeon).", "r²SCAN relaxation (10 atoms, 240 k-points, 4 steps): 7 s on 16 vCPUs (Intel Xeon).", "r²SCAN DFPT electron–phonon coupling with its ground state, Boltzmann resistivity and Eliashberg equations (10 atoms, 243 k-points, 9-point q-mesh, 4,608-point fine k- and q-mesh): 27 min on 60 vCPUs (Intel Xeon).", "Together these used 27 vCPU-hours."]}}